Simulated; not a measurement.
{"formula": "Ti5Rh3", "space_group": "Im-3m", "property": "relaxed structure and formation energy", "method": {"name": "r²SCAN", "program": "dft", "known_error": "On alloys and other crystals with few anions or none in our tests, it missed measured formation enthalpies by 0.05 eV per atom and volumes by 1.5% on average. Its competing phases and elements may have used any of our builds. Put on one zero, their energies agreed within 0.13 meV per atom in nine of ten, but about one magnetic run in fifty ended in another state."}, "notes": ["A learned potential took the relaxation's first steps, and DFT finished it. No distortion of lower symmetry was looked for, except any that an order of spins or orbitals brings, so the crystal may be unstable against one.", "The hull is built from a list of measured and predicted phases of these elements, in the same method. Most of those were relaxed by a learned potential and then loosely by DFT, which in a few left the potential's cell as it was.", "In our tests the cohesive energies of 22 transition metals missed by 0.4 eV per atom on average, and a compound carries its elements' errors in proportion.", "The states at the Fermi level are averaged over about 0.1 eV.", "A label such as Ti1 counts that element's sites, in the structure's order.", "The formation energy is relative to ω-Ti (lower in r²SCAN than its usual form) and fcc Rh.", "r²SCAN can give a metal moments that are too large, or that the real one lacks, and can choose the wrong order."], "values": {"formation_energy_eV_per_atom": -0.642, "energy_above_hull_meV_per_atom": 62, "cohesive_energy_eV_per_atom": 5.61, "band_gap_eV": 0.0, "states_at_fermi_level_per_eV_per_atom": 1.18, "unenhanced_sommerfeld_coefficient_mJ_per_K2_per_mol_of_atoms": 2.79, "density_g_per_cm3": 7.61, "volume_Å3_per_atom": 14.95, "magnetic_order": "antiferromagnetic", "kind_of_order_is_decided_in_this_method": true, "net_moment_μB_per_formula_unit": 0.0, "dimensions_of_bonding": 3, "is_polar": false, "nearest_neighbours_Å": {"Ti–Rh": 2.69, "Ti–Ti": 2.69}, "neighbours": {"Ti1": "8 Ti at 2.69 Å and 6 Rh at 3.10 Å", "Ti2": "8 Ti (2 at 2.69 and 6 at 3.10 Å) and 6 Rh at 2.69 Å", "Rh": "10 Ti (8 at 2.69 and 2 at 3.10 Å) and 4 Rh at 3.10 Å"}, "lowest_mixture_of_other_formulas": [{"formula": "Ti2Rh", "space_group": "I4/mmm", "share_of_atoms": 0.75, "formation_energy_eV_per_atom": -0.667, "structure_is_from": "the Materials Project"}, {"formula": "TiRh", "space_group": "Cmcm", "share_of_atoms": 0.25, "formation_energy_eV_per_atom": -0.814, "structure_is_by_analogy": true}], "energy_above_that_mixture_meV_per_atom": 62}, "structure": {"cell": {"a": 6.208}, "sites": [["Ti", "2a", 0, 0, 0], ["Ti", "8c", 0.25, 0.25, 0.25], ["Rh", "6b", 0, 0.5, 0.5]], "relaxed_in": "r²SCAN", "before_relaxation": {"source": "a calculated one, made by putting other elements into a structure from the Materials Project or the Crystallography Open Database and relaxing it with the learned potential PET-OMat", "space_group": "Im-3m", "cell": {"a": 6.242}, "sites": [["Ti", "2a", 0, 0, 0], ["Ti", "8c", 0.25, 0.25, 0.25], ["Rh", "6b", 0, 0.5, 0.5]]}}, "notes_on_the_results": {"notes": ["Another structure of this formula, one from Alexandria in space group P4/mmm, lies 50 meV per atom below the crystal. That structure has a formation energy of −0.692 eV per atom and 15.1 Å³ per atom, and is listed with 8 atoms in its primitive cell. On its own mesh of k-points, that structure's gap is zero in r²SCAN."]}, "run_times": {"relaxation_and_ground_state": ["r²SCAN single point, 8 runs: from 5 s (8 atoms, 7×7×7 k-mesh, light settings) to 54 s (8 atoms, 9×9×9 k-mesh, spin-polarised) on 4 vCPUs, summing to 2.9 min.", "r²SCAN single point, 2 runs (16 atoms, spin-polarised): 12 s (128 k-points, light settings) and 16 s (500 k-points) on 16 vCPUs (AMD EPYC).", "r²SCAN relaxation, 2 runs (8 atoms, 7×7×7 k-mesh, spin-polarised, 4 steps): 17 to 18 s each on 4 vCPUs (Intel Xeon).", "r²SCAN single point with band energies (16 atoms, 500 k-points, bands at 44 k-points, spin-polarised): 12 s on 16 vCPUs (AMD EPYC).", "Together these used 25 vCPU-minutes."]}}